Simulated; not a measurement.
{"formula": "TiAuZn6", "space_group": "P4/mmm", "property": "Mössbauer parameters", "of": {"nucleus": "197Au"}, "method": {"name": "r²SCAN", "program": "dft", "known_error": "Those of linear gold(I) were 11 to 38% too small, and those of square-planar gold(III) up to 1.9 mm/s off, most of all where the measured one is near zero."}, "notes": ["Spin–orbit coupling is left out, which can move the gradients at and beside Au. In our tests it moved some heavy elements' by next to nothing, and Bi's in Bi₂Se₃ by over half."], "structure": {"cell": {"a": 4.077, "c": 7.065}, "sites": [["Ti", "1a", 0, 0, 0], ["Au", "1b", 0, 0, 0.5], ["Zn", "1c", 0.5, 0.5, 0], ["Zn", "1d", 0.5, 0.5, 0.5], ["Zn", "4i", 0, 0.5, 0.2497]], "relaxed_in": "r²SCAN", "starting_structure": "a calculated one from the Alexandria database"}, "values": {"sites": {"Au": {"isomer_shift_mm_per_s": null, "quadrupole_splitting_mm_per_s": -0.51, "Vzz_1e21_V_per_m2": -4.82, "asymmetry": 0, "Vzz_axis": "along c"}}}, "ground_state": {"method": "r²SCAN", "program": "dft", "energy_above_hull_meV_per_atom": 27, "magnetic_order": "none"}, "notes_on_the_results": {"notes": ["The parameters are for atoms at rest. Velocities are for the γ ray of 77.3 keV. The splitting has the sign of eQVzz, for the ground level's tabulated quadrupole moment Q of +547 mb (Stone, IAEA, INDC(NDS)-0833, 2021).", "At Au the isomer shift comes out as +2.12 mm/s.", "By Löwdin's projections in the DFT code, Au's d orbitals hold 9.75 electrons, and dxy + dx²−y² − (dxz + dyz)/2 − dz² is +0.02, with z along the axis of Vzz. These counts move charge from anions to cations, so they compare only between sites with like neighbours, and to about 0.03 electron. A positive imbalance makes Vzz more positive, but uneven p orbitals, which aren't counted, often outweigh it.", "The isomer shift is against a source in Pt, from the density at the nucleus by a straight line that is fitted to the measured shifts of 12 sites. It misses those by nearly a fifth of their range, so the shift isn't given as a value."]}, "run_times": {"this_property": ["r²SCAN single point with electric field gradients (8 atoms, 3,136 k-points): 42 s on 4 vCPUs (Intel Xeon).", "r²SCAN single point with electric field gradients on a coarser k-mesh as a check (8 atoms, 1,536 k-points): 38 s on 4 vCPUs (Intel Xeon).", "r²SCAN single point (8 atoms, 720 k-points): 13 s on 4 vCPUs (AMD EPYC).", "Together these used 6.2 vCPU-minutes."]}}